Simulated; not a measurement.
{"formula": "TiNiB", "space_group": "Cmcm", "property": "plasma frequency and Fermi velocity", "method": {"name": "r²SCAN", "program": "The DFT code and BoltzTraP2 26.3.1", "known_error": "In our tests on 28 metals, its plasma frequencies missed the measured ones by 13% in the median and were mostly too high, most of all in the magnets Fe and FeSn, at 1.7 and 2.6 times the measured."}, "notes": ["BoltzTraP2 interpolated the bands from 528 irreducible k-points. The sums over the Fermi surface are at 300 K, without spin–orbit coupling. The plasma frequency is Drude's, unscreened. All electrons are taken to have one mean free path λ, which isn't calculated. Correlations that make electrons heavier are left out."], "structure": {"cell": {"a": 3.159, "b": 13.119, "c": 3.009}, "sites": [["Ti", "4c", 0, 0.0999, 0.25], ["Ni", "4c", 0, 0.2993, 0.25], ["B", "4c", 0, 0.4656, 0.25]], "relaxed_in": "r²SCAN", "starting_structure": "a calculated one from the Alexandria database"}, "values": {"plasma_frequency_eV": 4.4, "rms_fermi_velocity_1e5_m_per_s": 3.73, "resistivity_times_mean_free_path_1e-16_ohm_m2": 10.5, "lowest_plasma_frequency_eV": 1.58, "highest_plasma_frequency_eV": 5.35, "resistivity_times_mean_free_path_along_best_axis_1e-16_ohm_m2": 7.29, "resistivity_times_mean_free_path_along_worst_axis_1e-16_ohm_m2": 48.1}, "ground_state": {"method": "r²SCAN", "program": "dft", "energy_above_hull_meV_per_atom": 68, "magnetic_order": "none"}, "notes_on_the_results": {"notes": ["The plasma frequency is 5.35 eV along c, 5.20 along a and 1.58 along b, with a root mean square of 4.40. On their own k-mesh, these sums have 0.55 states per eV and atom at the Fermi level.", "The resistivity times λ is 7.29 × 10⁻¹⁶ Ω m² along a, 7.89 along c and 48.1 along b, with a harmonic mean of 10.5."]}, "run_times": {"this_property": ["r²SCAN single point with band energies, 2 runs (6 atoms, 720 k-points): 11 s (bands at 320 k-points) and 15 s (bands at 216 k-points) on 4 vCPUs (AMD EPYC).", "r²SCAN single point with band energies (6 atoms, 720 k-points, bands at 528 k-points): 8 s on 16 vCPUs (AMD EPYC).", "BoltzTraP2, band interpolation and Boltzmann transport, 2 runs (6 atoms, 6 bands): 4 s (528 irreducible k-points) and 5 s (216 irreducible k-points) on 4 vCPUs (AMD EPYC).", "Together these used 4.5 vCPU-minutes."]}}